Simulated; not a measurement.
{"material": "CaPt5", "space_group": "P6/mmm (191)", "method": "Plane-wave PAW DFT in our DFT code, on a perfect, fully ordered crystal, which may really be disordered, or stable only at another pressure or temperature. The main method, r²SCAN, relaxed it at 0 K within its space group, and searched its primitive cell for a lower electronic or magnetic state. Its Fermi surface is in r²SCAN, PBEsol, LAK (the meta-GGA of Lebeda, Aschebrock and Kümmel), HSE06 and r²SCAN with spin–orbit coupling, all from that structure and any moments, with no further search. Spin–orbit coupling is left out unless it's named. The interpolated bands were cut into sheets at a row of energies, for a thermal mean at 295 K, and Chambers's formula was summed over the electrons' semiclassical orbits on them, without magnetic breakdown. Except in any section on phonons, the scattering isn't calculated. Every state is assumed to have either the same mean free path λ or the same relaxation time, whose size then cancels from the weak-field Hall coefficient. In r²SCAN, PBEsol, LAK, HSE06 and r²SCAN with spin–orbit coupling the sheets are the program's coarser ones, since the run with the usual ones failed. The Hall tensors for assumed scattering in r²SCAN, PBEsol, LAK, HSE06 and r²SCAN with spin–orbit coupling, at 295 K, and any bands' parts of them, come instead from further runs, in which our own code summed the weak-field limit of Chambers's formula over the sheets' triangles, with no orbits. Those sheets were cut at the usual accuracy, though in PBEsol, LAK and HSE06 without the program's optional refinement.", "definitions": "The Hall tensor R is that of E = (R B) × J, and is negative for electrons. Its mean is a third of its trace. The Hall density is 1/|eR|, from that mean, and counts the carriers only for a single round pocket. ρλ is the resistivity times an equal path, and its mean is that of the mean conductivity. The Hall mobility is the size of the mean R over the mean resistivity, so in an anisotropic metal it mixes directions. It's left out where the anisotropy is extreme, or puts it above the mobility for every choice of axes. The ballistic conductance is per area of the named plane. x lies along a, y in the plane of a and b, and z at right angles to both.", "tests": "Our tests, as shares of a Hall tensor's largest component (or of 0.5e-10 m³/C, if that is more), for assumed scattering: in the main method, finer meshes and sheets moved about 4,000 metals' tensors at 0 K by a median 0.3%, about one in 100 by over 10%, and the worst by 56%. Our own sum over the triangles stands in for the orbits where the usual sheets failed, where ρλ differs over tenfold between directions, or where the tensors at 0 and 295 K lie very far apart. In PBEsol, VASP with BoltzTraP2 repeated 131 cells of up to 8 atoms within a median 2.5% for equal paths and 5% for equal times, though a tenth were over about 20% off, and the worst 73%. The finer settings moved the mean transverse magnetoresistance at 100 T nm by a median 0.3% of itself and up to 20%, where it's over 0.001%. HSE06's k-mesh is twice as coarse as the others', and neither it nor the phonons' meshes were tested.", "lab_check": "Our Hall coefficients missed their lab check, which was fixed beforehand for equal paths. In 15 nonmagnetic compounds at room temperature, two of them silicides and none an aluminide, the main method's differed from the measured ones by a median 59%, with one sign wrong, and 5 of 14 elements' signs were wrong too. For equal times the compounds' differed by 57%, with no sign wrong. With the phonons' own scattering they differed by 39%, with no sign wrong, in the 14 that gave a value. Most of the measurements are of films or were read off figures, and three doubtful ones were left out. Other studies of three of our worst misses, which we looked for only afterwards, differ from those used by up to tenfold and lie nearer to ours, so these figures may overstate our errors up to twofold.", "series": ["The Ca–Pt system: Hall coefficients", "Crystals in P6/mmm with 2+3 Pt and 1 X in the primitive cell: Hall coefficients", "Crystals in P6/mmm with 1 Ca and 2+3 X in the primitive cell: Hall coefficients"], "doubts": ["Some of these results are doubtful; see the notes after them."], "with_the_phonons'_scattering": "Its phonons weren't calculated, so its stability is unchecked too.", "Hall_coefficient_at_295_K_for_assumed_scattering_1e-10_m3_C": {"r²SCAN": {"equal_mean_free_paths": {"field along a": -2.07, "field along c": -0.48, "mean": -1.54}, "equal_relaxation_times": {"field along a": 0.778, "field along c": 1.97, "mean": 1.18}}, "PBEsol": {"equal_mean_free_paths": {"field along a": -1.97, "field along c": -0.606, "mean": -1.52}, "equal_relaxation_times": {"field along a": 0.765, "field along c": 1.95, "mean": 1.16}}, "LAK": {"equal_mean_free_paths": {"field along a": -2.14, "field along c": -0.454, "mean": -1.58}, "equal_relaxation_times": {"field along a": 0.842, "field along c": 2.09, "mean": 1.26}}, "HSE06": {"equal_mean_free_paths": {"field along a": -2.42, "field along c": -0.624, "mean": -1.82}, "equal_relaxation_times": {"field along a": 0.275, "field along c": 1.16, "mean": 0.57}}, "r²SCAN with spin–orbit coupling": {"equal_mean_free_paths": {"field along a": 0.034, "field along c": -0.29, "mean": -0.074}, "equal_relaxation_times": {"field along a": 1.86, "field along c": 1.6, "mean": 1.77}}}, "its_mean_for_equal_paths": {"sign": "All 5 methods with a value have it negative, though they share that assumption.", "range_across_methods_1e-10_m3_C": 1.75, "as_percent_of_their_mean_size": 130.0, "equal_times_give_the_opposite_sign_in": ["r²SCAN", "PBEsol", "LAK", "HSE06", "r²SCAN with spin–orbit coupling"]}, "by_band_in_r²SCAN_for_equal_paths": {"about": "The bands near the Fermi level, upwards in energy, but for those with next to no part. Two that a screw axis sticks together on a face of the zone count as one.", "bands": [{"percent_of_the_conductivity": 2.7, "part_of_the_mean_Hall_coefficient_1e-10_m3_C": 0.336}, {"percent_of_the_conductivity": 12.0, "part_of_the_mean_Hall_coefficient_1e-10_m3_C": 0.976}, {"percent_of_the_conductivity": 25.1, "part_of_the_mean_Hall_coefficient_1e-10_m3_C": 1.56}, {"percent_of_the_conductivity": 59.1, "part_of_the_mean_Hall_coefficient_1e-10_m3_C": -4.12}, {"percent_of_the_conductivity": 1.0, "part_of_the_mean_Hall_coefficient_1e-10_m3_C": -0.293}]}, "magnetoresistance": {"about": "The rise of the resistivity in a field, in % and to no finer than 0.001, for equal paths. It depends only on the field times the path. A mean is over fields and currents along x, y and z. These values have no lab check.", "transverse_mean": {"r²SCAN": {"100 T nm": 2.5, "1000 T nm": 51.0}, "PBEsol": {"100 T nm": 2.5, "1000 T nm": 52.0}, "LAK": {"100 T nm": 2.5, "1000 T nm": 51.0}, "HSE06": {"100 T nm": 2.7, "1000 T nm": 52.0}, "r²SCAN with spin–orbit coupling": {"100 T nm": 1.6, "1000 T nm": 45.0}}, "longitudinal_mean": {"r²SCAN": {"100 T nm": 0.92, "1000 T nm": 13.0}, "PBEsol": {"100 T nm": 0.91, "1000 T nm": 13.0}, "LAK": {"100 T nm": 0.94, "1000 T nm": 13.0}, "HSE06": {"100 T nm": 1.0, "1000 T nm": 13.0}, "r²SCAN with spin–orbit coupling": {"100 T nm": 0.51, "1000 T nm": 10.0}}, "in_r²SCAN_at_100_T_nm": {"field along x": {"current along x": 1.2, "current along y": 2.8, "current along z": 2.9}, "field along y": {"current along x": 2.8, "current along y": 1.2, "current along z": 2.9}, "field along z": {"current along x": 1.9, "current along y": 1.9, "current along z": 0.34}}}, "Fermi_surface": {"r²SCAN": {"rho_lambda_1e-16_ohm_m2": {"along a": 14.4, "along c": 8.52, "mean": 11.7}, "mean_speed_1e5_m_s": 6.23, "ballistic_conductance_1e15_S_m2": {"(0001)": 0.722, "(10-10)": 0.514, "(11-20)": 0.525, "(10-11)": 0.706}}, "PBEsol": {"rho_lambda_1e-16_ohm_m2": {"along a": 14.2, "along c": 8.54, "mean": 11.6}, "mean_speed_1e5_m_s": 5.89, "ballistic_conductance_1e15_S_m2": {"(0001)": 0.722, "(10-10)": 0.521, "(11-20)": 0.531, "(10-11)": 0.71}}, "LAK": {"rho_lambda_1e-16_ohm_m2": {"along a": 14.6, "along c": 8.56, "mean": 11.8}, "mean_speed_1e5_m_s": 6.31, "ballistic_conductance_1e15_S_m2": {"(0001)": 0.719, "(10-10)": 0.507, "(11-20)": 0.519, "(10-11)": 0.701}}, "HSE06": {"rho_lambda_1e-16_ohm_m2": {"along a": 14.1, "along c": 8.26, "mean": 11.4}, "mean_speed_1e5_m_s": 7.49, "ballistic_conductance_1e15_S_m2": {"(0001)": 0.743, "(10-10)": 0.525, "(11-20)": 0.536, "(10-11)": 0.724}}, "r²SCAN with spin–orbit coupling": {"rho_lambda_1e-16_ohm_m2": {"along a": 16.5, "along c": 10.7, "mean": 14.0}, "mean_speed_1e5_m_s": 5.51, "ballistic_conductance_1e15_S_m2": {"(0001)": 0.581, "(10-10)": 0.445, "(11-20)": 0.453, "(10-11)": 0.584}}}, "at_0_K": {"Hall_coefficient_1e-10_m3_C": {"r²SCAN": {"equal_mean_free_paths": {"field along a": -2.27, "field along c": -1.1, "mean": -1.88}, "equal_relaxation_times": {"field along a": 0.77, "field along c": 1.84, "mean": 1.13}}}, "largest_change_of_a_component_with_finer_meshes_and_sheets_in_r²SCAN": {"equal_mean_free_paths": {"1e-10_m3_C": 0.009, "percent_of_the_largest_component": 0.4}, "equal_relaxation_times": {"1e-10_m3_C": 0.001, "percent_of_the_largest_component": 0.0}}}, "copper_calculated_likewise": {"Hall_coefficient_at_295_K_1e-10_m3_C": {"with_the_phonons'_scattering": {"r²SCAN": -0.399, "PBEsol": -0.389, "RPBE": -0.477}, "equal_mean_free_paths": {"r²SCAN": -0.357, "PBEsol": -0.358, "LAK": -0.35, "HSE06": -0.375}, "equal_relaxation_times": {"r²SCAN": -0.452, "PBEsol": -0.453, "LAK": -0.444, "HSE06": -0.472}}, "transverse_magnetoresistance_at_100_T_nm_percent": {"r²SCAN": 0.027, "PBEsol": 0.027, "LAK": 0.027, "HSE06": 0.028}}, "structure_in_r²SCAN": {"conventional_cell": {"lengths_A": [5.3513, 5.3513, 4.3885], "angles_deg": [90.0, 90.0, 120.0]}, "primitive_vectors_A": [[5.3513, 0.0, 0.0], [-2.6756, 4.6343, 0.0], [0.0, 0.0, 4.3885]], "fractional_sites": [["Ca", 0.0, 0.0, 0.0], ["Pt", 0.3333, 0.6667, 0.0], ["Pt", 0.6667, 0.3333, 0.0], ["Pt", 0.5, 0.0, 0.5], ["Pt", 0.0, 0.5, 0.5], ["Pt", 0.5, 0.5, 0.5]]}, "notes_on_the_results": {"doubts": ["In HSE06 the program warned of a possible lower state, with a gap or unpaired spins, though true metals can get that warning too. None was searched for.", "The mean Hall coefficient's sign depends on the scattering: r²SCAN's for equal paths is the opposite of that for equal times, and so may be wrong.", "In r²SCAN its bands' parts of the mean Hall coefficient for equal paths nearly cancel, so unequal scattering could change even its sign."]}, "run_times": ["r²SCAN relaxation of the crystal, with a search for lower electronic states, in our DFT code (6 atoms): 47 s on 32 vCPUs (AMD EPYC).", "r²SCAN Fermi sheets at 295 K, with their orbits in a magnetic field, in our DFT code, in which at least one calculation stopped for want of memory: 42 s on 16 vCPUs (Intel Xeon).", "r²SCAN Fermi sheets at 295 K, with their orbits in a magnetic field, in our DFT code (6 atoms): 106 s on 16 vCPUs (AMD EPYC).", "r²SCAN Fermi sheets at 0 K, with their orbits in a magnetic field, in our DFT code, 2 runs (6 atoms): 34 to 69 s each on 16 vCPUs (AMD EPYC, AMD EPYC 9755).", "PBEsol Fermi sheets at 295 K, with their orbits in a magnetic field, in our DFT code, in which at least one calculation stopped for want of memory: 52 s on 16 vCPUs (Intel Xeon).", "PBEsol Fermi sheets at 295 K, with their orbits in a magnetic field, in our DFT code (6 atoms): 116 s on 16 vCPUs (Intel Xeon).", "LAK Fermi sheets at 295 K, with their orbits in a magnetic field, in our DFT code, in which at least one calculation stopped for want of memory: 25 s on 16 vCPUs (AMD EPYC 9R45).", "LAK Fermi sheets at 295 K, with their orbits in a magnetic field, in our DFT code (6 atoms): 121 s on 16 vCPUs (AMD EPYC).", "HSE06 Fermi sheets at 295 K, with their orbits in a magnetic field, in our DFT code, in which at least one calculation stopped for want of memory: 51 s on 16 vCPUs (Intel Xeon).", "HSE06 Fermi sheets at 295 K, with their orbits in a magnetic field, in our DFT code (6 atoms): 70 s on 16 vCPUs (AMD EPYC).", "r²SCAN with spin–orbit coupling Fermi sheets at 295 K, with their orbits in a magnetic field, in our DFT code, in which at least one calculation stopped for want of memory: 93 s on 16 vCPUs (AMD EPYC 9755).", "r²SCAN with spin–orbit coupling Fermi sheets at 295 K, with their orbits in a magnetic field, in our DFT code (6 atoms): 36 s on 16 vCPUs (AMD EPYC).", "r²SCAN Fermi sheets at 295 K, for the sum over their triangles, in our DFT code (6 atoms): 532 s on 16 vCPUs (Intel Xeon).", "PBEsol Fermi sheets at 295 K, for the sum over their triangles, in our DFT code (6 atoms): 185 s on 16 vCPUs (Intel Xeon).", "LAK Fermi sheets at 295 K, for the sum over their triangles, in our DFT code (6 atoms): 380 s on 16 vCPUs (Intel Xeon).", "HSE06 Fermi sheets at 295 K, for the sum over their triangles, in our DFT code (6 atoms): 207 s on 16 vCPUs (Intel Xeon).", "r²SCAN with spin–orbit coupling Fermi sheets at 295 K, for the sum over their triangles, in our DFT code, 2 runs (6 atoms): 84 to 220 s each on 16 vCPUs (AMD EPYC)."]}